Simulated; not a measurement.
{"formula": "Pd3Sn2Se2", "space_group": "R-3m", "property": "optical response and colour of a metal", "method": {"name": "r²SCAN", "program": "dft", "known_error": "In our tests on 21 metals, its reflectance near 633 nm missed the measured one by 4 percentage points in the median, but by 19 to 28 in copper, TiN and AuAl₂, and in an earlier test by 38 in VN."}, "notes": ["The spectrum is that of independent particles, without local fields or spin–orbit coupling. The free electrons' damping isn't calculated, but taken as 0.1 eV. The transitions between bands are smeared by 0.1 eV, and their lifetimes, which would smooth peaks and dips, are left out.", "A reflectance is a flat surface's at normal incidence, and the colour is that of its mirror reflection in daylight. They and ε are means over polarisations. The film is free-standing and has that mean ε, and the sunlight is AM1.5G. The sphere is far smaller than the wavelength, and a value for a range is a mean over photon energy. The dip is the lowest clear local minimum from 390 to 750 nm, and its place is only rough.", "The lowest plasmon is taken as the first energy at which ε₁ rises through zero with an ε₂ under 2, or under 5 if that zero is sharp. The strongest peak of energy loss can lie far higher. Over 8 eV ε₁ often grazes zero, so the plasmon can be many eV wide, and another zero could have counted. Its energy hasn't been tested against measurement."], "structure": {"cell": {"a": 5.907, "c": 14.176}, "sites": [["Pd", "9d", 0.5, 0, 0.5], ["Sn", "3a", 0, 0, 0], ["Sn", "3b", 0, 0, 0.5], ["Se", "6c", 0, 0, 0.2919]], "relaxed_in": "r²SCAN", "starting_structure": "a calculated one from the Alexandria database"}, "values": {"unscreened_plasma_energy_of_free_electrons_eV": 2.91, "least_unscreened_plasma_energy_over_polarisations_eV": 2.7, "polarisation_of_plasmon_and_onset": "across c", "lowest_plasmon_eV": 14.23, "interband_onset_eV": null, "reflectance_percent": {"450 nm": 48, "550 nm": 51, "633 nm": 55, "650 nm": 54}, "permittivity_at_633_nm": {"ε1": 2.0, "ε2": 23}, "dip_in_reflectance": {"wavelength_nm": 470, "reflectance_percent": 48}, "interband_ε2": {"0.5 eV": 51, "0.75 eV": 32, "1 eV": 24, "1.25 eV": 24, "1.5 eV": 21, "2 eV": 22, "3 eV": 15, "5 eV": 6.9}, "colour_CIELAB": {"L*": 77, "a*": 3, "b*": 3, "C*": 5}, "sunlight_absorbed_by_an_opaque_piece_percent": 46, "daylight_through_a_10_nm_film_percent": 26, "width_of_hyperbolic_range_eV": 0.0, "absorption_of_a_small_sphere_in_water_um2_per_um3": {"400 to 700 nm": 15, "700 to 1350 nm": 5.5}, "mean_interband_ε2_from_800_to_2500_nm": 28}, "ground_state": {"method": "r²SCAN", "program": "dft", "energy_above_hull_meV_per_atom": 112, "magnetic_order": "none"}, "notes_on_the_results": {"notes": ["The free electrons' plasma energy is 2.91 eV (3.0 across c and 2.7 along c). The plasmon is given for light polarised across c, where the crystal conducts best. That polarisation's ε₁ first rises through zero at 1.04 eV, but with an ε₂ of 27 that is too damped to count as a plasmon. The lowest zero that is sharp, or has little loss, is the plasmon at 14.23 eV.", "For light polarised across c, the ε₂ of the transitions between bands is already over 1 at 0.3 eV, the lowest energy that is looked at, so no onset is given. A clear window, in which it stays under 1 just above the plasmon, is looked for only where the plasmon lies under 5 eV.", "At 633 nm, by axis, ε is −0.25 + 22i across c and 6.5 + 26i along c.", "The absorption of a small sphere of it in water has no strong, clear peak between 0.5 and 5 eV, but rises to 73 μm² per μm³ by 5 eV. The sphere's plasmon needs ε₁ near −3.5 and a small ε₂.", "From 2.17 eV to 3.21 eV, ε₁ is negative for one polarisation and positive for another, and that is the widest of several such stretches. But to count as hyperbolic it has to be larger in size than ε₂ in both, and no such range is 0.05 eV wide. Within that stretch it comes nearest at 3.11 eV, where ε is −1.6 + 14i across c and 2.5 + 19i along c."]}, "run_times": {"this_property": ["r²SCAN single point with independent-particle optics (7 atoms, 432 k-points, 116 bands, k·p interpolation between the k-points): 48 s on 4 vCPUs (AMD EPYC)."]}}